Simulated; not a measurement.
{"formula": "Cs2PCl6", "space_group": "Fm-3m", "property": "band gap", "method": {"name": "HSE06, without phonons or spin–orbit coupling", "program": "dft", "known_error": "We have no test on such magnets, and in our tests on 44 magnetic insulators of 3d metals HSE06 missed the measured gap by 0.7 eV on average."}, "notes": ["Whether the gap is direct is judged in the zone of the magnetic cell, which is twice as large as the crystal's primitive cell and folds its bands.", "The remaining notes are on the crystal's structure and ground state.", "r²SCAN+rVV10 can choose the wrong magnetic order, or give one to a crystal that really has none."], "structure": {"cell": {"a": 10.088}, "sites": [["Cs", "8c", 0.25, 0.25, 0.25], ["P", "4a", 0, 0, 0], ["Cl", "24e", 0.2275, 0, 0]], "relaxed_in": "r²SCAN+rVV10", "starting_structure": "a calculated one from the Alexandria database"}, "values": {"band_gap_eV": 0.65, "gap_type": "indirect", "least_direct_gap_eV": 1.07, "sizes_of_the_largest_moments_within_atomic_spheres_μB": {"P": 0.2}}, "ground_state": {"method": "r²SCAN+rVV10", "program": "dft", "energy_above_hull_meV_per_atom": 0, "band_gap_eV": 0.09, "magnetic_order": "antiferromagnetic"}, "run_times": {"this_property": ["HSE06 single point with band energies, 2 runs (18 atoms, 18 k-points, spin-polarised): 48 s (bands at 4 k-points) and 56 s (bands at 5 k-points) on 16 vCPUs (Intel Xeon)."]}}